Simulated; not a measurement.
{"formula": "PbCuAsS3", "space_group": "Pmn2_1", "property": "the band gap in LAK, TASK, mTASK or HLE17, semilocal stand-ins for a hybrid", "method": {"name": "a meta-GGA made for gaps, starting from the crystal as relaxed in r²SCAN", "program": "VASP 6.6.1", "settings": {"functional": "HLE17"}, "run_in": "HLE17", "in_general": "Each meta-GGA is self-consistent on the ground state's structure and magnetic order, without spin–orbit coupling. In our tests against measured gaps, mean errors for s–p semiconductors and wide-gap insulators were: TASK +0.1 and −0.5 eV, mTASK +0.4 and +0.5, LAK −0.2 and −2.4, HLE17 −0.3 and −1.7, and r²SCAN −0.6 and −2.5. All were low for oxides with empty d shells, and TASK averaged −0.7 in oxides and fluorides. VASP gives the levels, and our own scripts find the band edges. Any check in GPAW calls Libxc through a wrapper of our own for LAK and HLE17, and makes some of its PAW files afresh.", "caveats": ["HLE17's authors scaled its exchange and correlation empirically, partly to match semiconductors' measured band gaps, and this crystal may have been among those used."]}, "structure": {"cell": {"a": 7.615, "b": 8.148, "c": 8.954}, "sites": [["Pb", "2a", 0, 0.0485, 0], ["Pb", "2a", 0, 0.419, 0.308], ["Cu", "4b", 0.239, 0.226, 0.7304], ["As", "2a", 0, -0.0002, 0.4667], ["As", "2a", 0, 0.5671, 0.8814], ["S", "2a", 0, 0.2472, 0.5828], ["S", "2a", 0, 0.7177, 0.1], ["S", "4b", 0.2249, 0.0467, 0.3039], ["S", "4b", 0.2279, 0.3953, 0.9373]], "relaxed_in": "r²SCAN", "starting_structure": "a measured one from the Crystallography Open Database"}, "values": {"band_gap_in_HLE17_in_eV": 1.34, "excess_of_the_least_direct_gap_over_the_band_gap_in_HLE17_in_eV": 0.02}, "notes_on_the_results": {"notes": ["Band gap in HLE17, by VASP, on the structure that r²SCAN gave: 1.34 eV, indirect, from Γ to a point near k = (0, 0.18, 0). At their nearest, the two edges' k-points lie 0.14 Å⁻¹ apart. The least direct gap is 1.35 eV, at a point near k = (0, 0.1, 0). Here k is in the reciprocal axes of the conventional cell.", "Band gap in r²SCAN itself, by our DFT code in the ground state: 1.05 eV, indirect, from Γ to a point near k = (0, 0.18, 0)."]}, "run_times": {"this_calculation": ["VASP, HLE17 ground state and band-edge search (24 atoms, 3×3×3 k-mesh): 29 min on 16 vCPUs (Intel Xeon)."]}}